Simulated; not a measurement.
{"formula": "SbF5", "space_group": "C2/c", "property": "effective masses", "method": {"name": "r²SCAN+rVV10 without spin–orbit coupling or phonons, as the bare bands' conductivity masses, averaged over each edge's carriers at 300 K", "program": "The DFT code and BoltzTraP2 26.3.1", "known_error": "We have no test on bands as narrow as its holes', whose masses depend strongly on the functional, and whose real carriers often hop as small polarons, while in our tests the electrons' masses of 12 semiconductors were 8% off HSE06's."}, "notes": ["A carrier's mass is the harmonic mean over directions.", "The distance to the next band is the least at one k-point, among the states within 0.1 eV of the edge.", "Coordinates of k are in the reciprocal axes of the conventional cell.", "The remaining notes are on the crystal's structure and ground state.", "The gap of a halide in r²SCAN+rVV10 is typically 25 to 35% too narrow, by our tests."], "caution": "The crystal's structure or ground state is in some doubt; see the notes after the results.", "structure": {"cell": {"a": 9.496, "b": 4.89, "c": 7.557, "beta": 113.87}, "sites": [["Sb", "4a", 0, 0, 0], ["F", "4e", 0, 0.1543, 0.25], ["F", "8f", 0.0925, 0.314, 0.959], ["F", "8f", 0.1924, 0.1523, 0.6382]], "relaxed_in": "r²SCAN+rVV10", "starting_structure": "a calculated one from the Materials Project"}, "values": {"electron_mass_mₑ": 0.84, "electron_masses_by_direction_mₑ": {"along c": 0.73, "normal to the bc plane": 0.9, "along b": 0.92}, "electron_density_of_states_mass_mₑ": 0.83, "effective_density_of_conduction_states_at_300_K_per_cm3": 1.9e+19, "conduction_bottom_at": "Γ", "distance_to_the_next_conduction_band_eV": 1.86, "hole_mass_mₑ": 17, "hole_masses_by_direction_mₑ": {"along b": 14, "at 10° from the normal to the bc plane": 15, "at 10° from c": 29}, "hole_density_of_states_mass_mₑ": 20, "effective_density_of_valence_states_at_300_K_per_cm3": 2.2e+21, "valence_top_at": "zone-boundary point k = (0.5, 0.5, 0)", "distance_to_the_next_valence_band_eV": 0.0}, "ground_state": {"method": "r²SCAN+rVV10", "program": "dft", "energy_above_hull_meV_per_atom": 0, "magnetic_order": "none"}, "notes_on_the_results": {"notes": ["The remaining notes are on the crystal's structure and ground state.", "The crystal's relaxation moved far from the starting structure."]}, "run_times": {"this_property": ["r²SCAN+rVV10 single point with band energies, 5 runs (12 atoms, 60 k-points): from 7 s (bands at 112 k-points) to 14 s (bands at 320 k-points) on 16 vCPUs (AMD EPYC), summing to 53 s.", "BoltzTraP2, band interpolation and Boltzmann transport (12 atoms, 6 bands, 454 irreducible k-points): 7 s on 4 vCPUs (Intel Xeon).", "Together these used 15 vCPU-minutes."]}}